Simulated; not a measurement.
{"series": "Grain boundaries in Sn (β-tin): symmetric tilt about [001]", "what_changes": "the tilt angle, which is 0° on (100)", "about": "These values are gathered from the members' own records, and the series may have further members that aren't given here. A pair of members is compared in the methods that have both. The methods disagree on it if two put it in opposite orders, each by more than any stated margin, and it's otherwise too close to tell if one is within that margin. Signs are counted likewise. A percentage is null where the mean size is within the margin. Agreement between methods doesn't show that they're right.", "quantities": [{"quantity": "the boundary's energy, in J/m²", "methods_and_checks": ["DFT at 0 K in the DFT code, on the lowest form that a search with potentials found, but for any that was set aside. r²SCAN relaxed it, and PBEsol and RPBE are single points, scaled to their own bulk volumes. The parted faces keep the boundary's repeat, with no larger reconstruction, and may keep part of the boundary. This sort missed its lab check, of clean boundaries in metals. The median of three of our higher-energy boundaries stood for a polycrystal. The energies were measured hot, and ours are at 0 K. Works of separation are unchecked."], "members": [{"member": "16.3°, Σ25 (710)[001] symmetric tilt boundary", "note": "In our r²SCAN single points α-tin lies about 0.12 eV an atom below β-tin, and the simple hexagonal form only 0.006 above, so open or wide cores may be favoured. The grains are distorted even in their middles (an atom's neighbours lie up to 0.22 Å from their places), so the two boundaries interact. 50% of the cell's atoms fit neither grain, so this is a wide layer, perhaps of another phase, whose energy needn't be a sharp boundary's and may depend on the cell.", "r²SCAN": 0.264, "PBEsol": 0.199, "RPBE": 0.139}, {"member": "36.9°, Σ5 (310)[001] symmetric tilt boundary", "note": "In our r²SCAN single points α-tin lies about 0.12 eV an atom below β-tin, and the simple hexagonal form only 0.006 above, so open or wide cores may be favoured. Few or none of the search's random starts led straight to this form, so a lower one may well exist. With all its atoms free, the cleaved cell's thin grains or its second boundary changed, and r²SCAN's work of separation was 0.75 J/m². So the half of it around that boundary was held, which can leave the work a few per cent high. The grains are distorted even in their middles (an atom's neighbours lie up to 0.17 Å from their places), so the two boundaries interact. 63% of the cell's atoms fit neither grain, so this is a wide layer, perhaps of another phase, whose energy needn't be a sharp boundary's and may depend on the cell.", "r²SCAN": 0.269, "PBEsol": 0.295, "RPBE": 0.192}, {"member": "53.1°, Σ5 (210)[001] symmetric tilt boundary", "note": "In our r²SCAN single points α-tin lies about 0.12 eV an atom below β-tin, and the simple hexagonal form only 0.006 above, so open or wide cores may be favoured.", "r²SCAN": 0.194, "PBEsol": 0.176, "RPBE": 0.106}, {"member": "61.9°, Σ17 (530)[001] symmetric tilt boundary", "note": "In our r²SCAN single points α-tin lies about 0.12 eV an atom below β-tin, and the simple hexagonal form only 0.006 above, so open or wide cores may be favoured. With all its atoms free, the cleaved cell's thin grains or its second boundary changed, and r²SCAN's work of separation was 0.74 J/m². So the half of it around that boundary was held, which can leave the work a few per cent high. The grains are distorted even in their middles (an atom's neighbours lie up to 0.23 Å from their places), so the two boundaries interact. 54% of the cell's atoms fit neither grain, so this is a wide layer, perhaps of another phase, whose energy needn't be a sharp boundary's and may depend on the cell.", "r²SCAN": 0.294, "PBEsol": 0.243, "RPBE": 0.168}, {"member": "67.4°, Σ13 (320)[001] symmetric tilt boundary", "note": "In our r²SCAN single points α-tin lies about 0.12 eV an atom below β-tin, and the simple hexagonal form only 0.006 above, so open or wide cores may be favoured. The grains are distorted even in their middles (an atom's neighbours lie up to 0.17 Å from their places), so the two boundaries interact. ", "r²SCAN": 0.279, "PBEsol": 0.225, "RPBE": 0.15}], "agreement": {"margin": 0.02, "all methods": {"on_each_member's_sign": {"agree": 5, "disagree": 0}, "on_each_pair's_order": {"agree": 5, "disagree": 1, "too_close_to_tell": 4}}, "PBEsol against r²SCAN": {"on_each_member's_sign": {"agree": 5, "disagree": 0}, "on_each_pair's_order": {"agree": 5, "disagree": 1, "too_close_to_tell": 4}, "mean_difference": -0.0324, "mean_absolute_difference_as_percent_of_the_mean_size": 16.5, "mean_absolute_difference_in_changes_between_members_as_percent_of_their_mean_size": 101.4}, "RPBE against r²SCAN": {"on_each_member's_sign": {"agree": 5, "disagree": 0}, "on_each_pair's_order": {"agree": 5, "disagree": 1, "too_close_to_tell": 4}, "mean_difference": -0.109, "mean_absolute_difference_as_percent_of_the_mean_size": 41.9, "mean_absolute_difference_in_changes_between_members_as_percent_of_their_mean_size": 66.0}}}, {"quantity": "the work of separation, in J/m²", "methods_and_checks": ["DFT at 0 K in the DFT code, on the lowest form that a search with potentials found, but for any that was set aside. r²SCAN relaxed it, and PBEsol and RPBE are single points, scaled to their own bulk volumes. The parted faces keep the boundary's repeat, with no larger reconstruction, and may keep part of the boundary. This sort missed its lab check, of clean boundaries in metals. The median of three of our higher-energy boundaries stood for a polycrystal. The energies were measured hot, and ours are at 0 K. Works of separation are unchecked."], "members": [{"member": "16.3°, Σ25 (710)[001] symmetric tilt boundary", "note": "In our r²SCAN single points α-tin lies about 0.12 eV an atom below β-tin, and the simple hexagonal form only 0.006 above, so open or wide cores may be favoured. The grains are distorted even in their middles (an atom's neighbours lie up to 0.22 Å from their places), so the two boundaries interact. 50% of the cell's atoms fit neither grain, so this is a wide layer, perhaps of another phase, whose energy needn't be a sharp boundary's and may depend on the cell.", "r²SCAN": 0.66, "PBEsol": 0.81, "RPBE": 0.41}, {"member": "36.9°, Σ5 (310)[001] symmetric tilt boundary", "note": "In our r²SCAN single points α-tin lies about 0.12 eV an atom below β-tin, and the simple hexagonal form only 0.006 above, so open or wide cores may be favoured. Few or none of the search's random starts led straight to this form, so a lower one may well exist. With all its atoms free, the cleaved cell's thin grains or its second boundary changed, and r²SCAN's work of separation was 0.75 J/m². So the half of it around that boundary was held, which can leave the work a few per cent high. The grains are distorted even in their middles (an atom's neighbours lie up to 0.17 Å from their places), so the two boundaries interact. 63% of the cell's atoms fit neither grain, so this is a wide layer, perhaps of another phase, whose energy needn't be a sharp boundary's and may depend on the cell.", "r²SCAN": 0.75, "PBEsol": 0.94, "RPBE": 0.46}, {"member": "53.1°, Σ5 (210)[001] symmetric tilt boundary", "note": "In our r²SCAN single points α-tin lies about 0.12 eV an atom below β-tin, and the simple hexagonal form only 0.006 above, so open or wide cores may be favoured.", "r²SCAN": 0.82, "PBEsol": 1.0, "RPBE": 0.5}, {"member": "61.9°, Σ17 (530)[001] symmetric tilt boundary", "note": "In our r²SCAN single points α-tin lies about 0.12 eV an atom below β-tin, and the simple hexagonal form only 0.006 above, so open or wide cores may be favoured. With all its atoms free, the cleaved cell's thin grains or its second boundary changed, and r²SCAN's work of separation was 0.74 J/m². So the half of it around that boundary was held, which can leave the work a few per cent high. The grains are distorted even in their middles (an atom's neighbours lie up to 0.23 Å from their places), so the two boundaries interact. 54% of the cell's atoms fit neither grain, so this is a wide layer, perhaps of another phase, whose energy needn't be a sharp boundary's and may depend on the cell.", "r²SCAN": 0.75, "PBEsol": 0.95, "RPBE": 0.46}, {"member": "67.4°, Σ13 (320)[001] symmetric tilt boundary", "note": "In our r²SCAN single points α-tin lies about 0.12 eV an atom below β-tin, and the simple hexagonal form only 0.006 above, so open or wide cores may be favoured. The grains are distorted even in their middles (an atom's neighbours lie up to 0.17 Å from their places), so the two boundaries interact. ", "r²SCAN": 0.78, "PBEsol": 0.98, "RPBE": 0.51}], "agreement": {"margin": 0.04, "all methods": {"on_each_member's_sign": {"agree": 5, "disagree": 0}, "on_each_pair's_order": {"agree": 4, "disagree": 0, "too_close_to_tell": 6}}, "PBEsol against r²SCAN": {"on_each_member's_sign": {"agree": 5, "disagree": 0}, "on_each_pair's_order": {"agree": 6, "disagree": 0, "too_close_to_tell": 4}, "mean_difference": 0.184, "mean_absolute_difference_as_percent_of_the_mean_size": 24.5, "mean_absolute_difference_in_changes_between_members_as_percent_of_their_mean_size": 34.3}, "RPBE against r²SCAN": {"on_each_member's_sign": {"agree": 5, "disagree": 0}, "on_each_pair's_order": {"agree": 4, "disagree": 0, "too_close_to_tell": 6}, "mean_difference": -0.284, "mean_absolute_difference_as_percent_of_the_mean_size": 37.8, "mean_absolute_difference_in_changes_between_members_as_percent_of_their_mean_size": 45.7}}}, {"quantity": "the excess volume, in Å³/Å²", "methods_and_checks": ["DFT at 0 K in the DFT code, on the lowest form that a search with potentials found, but for any that was set aside. r²SCAN relaxed it, and PBEsol and RPBE are single points, scaled to their own bulk volumes. The parted faces keep the boundary's repeat, with no larger reconstruction, and may keep part of the boundary. This sort missed its lab check, of clean boundaries in metals. The median of three of our higher-energy boundaries stood for a polycrystal. The energies were measured hot, and ours are at 0 K. Works of separation are unchecked."], "members": [{"member": "16.3°, Σ25 (710)[001] symmetric tilt boundary", "note": "In our r²SCAN single points α-tin lies about 0.12 eV an atom below β-tin, and the simple hexagonal form only 0.006 above, so open or wide cores may be favoured. The grains are distorted even in their middles (an atom's neighbours lie up to 0.22 Å from their places), so the two boundaries interact. 50% of the cell's atoms fit neither grain, so this is a wide layer, perhaps of another phase, whose energy needn't be a sharp boundary's and may depend on the cell.", "r²SCAN": -0.08}, {"member": "36.9°, Σ5 (310)[001] symmetric tilt boundary", "note": "In our r²SCAN single points α-tin lies about 0.12 eV an atom below β-tin, and the simple hexagonal form only 0.006 above, so open or wide cores may be favoured. Few or none of the search's random starts led straight to this form, so a lower one may well exist. With all its atoms free, the cleaved cell's thin grains or its second boundary changed, and r²SCAN's work of separation was 0.75 J/m². So the half of it around that boundary was held, which can leave the work a few per cent high. The grains are distorted even in their middles (an atom's neighbours lie up to 0.17 Å from their places), so the two boundaries interact. 63% of the cell's atoms fit neither grain, so this is a wide layer, perhaps of another phase, whose energy needn't be a sharp boundary's and may depend on the cell.", "r²SCAN": 0.3}, {"member": "53.1°, Σ5 (210)[001] symmetric tilt boundary", "note": "In our r²SCAN single points α-tin lies about 0.12 eV an atom below β-tin, and the simple hexagonal form only 0.006 above, so open or wide cores may be favoured.", "r²SCAN": 0.21}, {"member": "61.9°, Σ17 (530)[001] symmetric tilt boundary", "note": "In our r²SCAN single points α-tin lies about 0.12 eV an atom below β-tin, and the simple hexagonal form only 0.006 above, so open or wide cores may be favoured. With all its atoms free, the cleaved cell's thin grains or its second boundary changed, and r²SCAN's work of separation was 0.74 J/m². So the half of it around that boundary was held, which can leave the work a few per cent high. The grains are distorted even in their middles (an atom's neighbours lie up to 0.23 Å from their places), so the two boundaries interact. 54% of the cell's atoms fit neither grain, so this is a wide layer, perhaps of another phase, whose energy needn't be a sharp boundary's and may depend on the cell.", "r²SCAN": 0.17}, {"member": "67.4°, Σ13 (320)[001] symmetric tilt boundary", "note": "In our r²SCAN single points α-tin lies about 0.12 eV an atom below β-tin, and the simple hexagonal form only 0.006 above, so open or wide cores may be favoured. The grains are distorted even in their middles (an atom's neighbours lie up to 0.17 Å from their places), so the two boundaries interact. ", "r²SCAN": 0.08}]}]}